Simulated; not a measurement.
{"formula": "Sc2Ti2O5S2", "space_group": "I4/mmm", "property": "refractive index and optical absorption", "method": {"name": "r²SCAN by independent particles, moved to HSE06's gap, without excitons, local fields, phonons or spin–orbit coupling", "program": "dft", "known_error": "In our tests on 54 crystals with direct gaps over 1.2 eV, it missed the refractive index measured below the gap by 3% on average, while Abbe numbers were about a quarter too high, and absorption near the edge was often only half the measured."}, "notes": ["The onsets share the error of HSE06's gap. In our tests on 150 semiconductors to which it gave 1 to 4 eV, HSE06 missed the measured gap by 0.3 eV on average, and was up to about 1 eV too narrow in ionic ones."], "caution": "Some of these results are doubtful; see the notes after them.", "values": {"refractive_index_at_long_wavelengths": 2.56, "electronic_permittivity": 6.57, "refractive_index_at_589_nm": 2.74, "refractive_index_at_589_nm_by_polarisation": {"across c": 2.73, "along c": 2.76}, "birefringence_at_long_wavelengths": 0.007, "birefringence_at_589_nm": 0.025, "abbe_number": null, "onset_of_direct_absorption_at_1_per_μm_eV": 2.74, "onset_above_band_gap_eV": 1.14, "onset_of_direct_absorption_at_10_per_μm_eV": 3.11, "direct_absorption_at_589_nm_per_μm": 0.26, "efficiency_of_an_ideal_solar_cell_0.5_μm_thick_by_direct_absorption_percent": 11.3}, "structure": {"cell": {"a": 3.661, "c": 22.464}, "sites": [["Sc", "4e", 0, 0, 0.3312], ["Ti", "4e", 0, 0, 0.0803], ["O", "2a", 0, 0, 0], ["O", "8g", 0, 0.5, 0.1046], ["S", "4e", 0, 0, 0.2088]], "relaxed_in": "r²SCAN", "starting_structure": "a calculated one from the Alexandria database"}, "ground_state": {"method": "r²SCAN", "program": "dft", "energy_above_hull_meV_per_atom": 64, "magnetic_order": "none"}, "notes_on_the_results": {"notes": ["Every transition is moved up by 0.76 eV, which makes the least direct gap 1.60 eV, as in HSE06. That is also its band gap.", "The transition across r²SCAN's least direct gap, at Γ, is weak: its Kane energy 2|p|²/m is 0.03 eV, as a mean over polarisations (0.04 across c and 0.00 along c). Several states lie at each end, and the Kane energy is summed over those at one end. The first transition at that point whose mean Kane energy is 1 eV or more lies 1.77 eV higher.", "Direct absorption that is under 1 per μm, but can still matter in a thick piece, begins at the least direct gap of 1.60 eV.", "The polarisations' onsets lie close together: their spread, from where one reaches 1 per μm to where all do, is 0.02 eV.", "Up to 9 eV, the mean ε₂, smoothed by 0.1 eV, has peaks of 1.6 at 3.2 eV and 11 at 5.5 eV.", "Light of 589 nm lies above the direct gap, so the index there is the real part of a complex one, which we haven't tested and which can change fast with the wavelength. The mean index rises by 0.1757 from 656 to 486 nm, for an Abbe number of 9.9, which doesn't count, since the crystal absorbs at or near those wavelengths.", "Sunlight (AM1.5G) offers 25.4 mA/cm² above the band gap of 1.60 eV, of which a film 500 nm thick on a mirror, with no reflection at its front, absorbs 9.6. With only the radiative loss of a perfect absorber with that gap, a film's efficiency would be 11.3%.", "The remaining notes are on the crystal's structure and ground state.", "At its size, the gap in r²SCAN is typically 20 to 40% too narrow, by our tests, and can be under half the real one."]}, "run_times": {"this_property": ["HSE06 single point (11 atoms, 144 k-points): 15 s on 16 vCPUs (AMD EPYC).", "r²SCAN single point with independent-particle optics (11 atoms, 200 k-points, 98 bands, k·p interpolation between the k-points): 56 s on 4 vCPUs (AMD EPYC).", "r²SCAN single point with independent-particle optics (11 atoms, 200 k-points, 1 k-point for the optics, 35 empty bands): 13 s on 4 vCPUs (AMD EPYC).", "Together these used 8.6 vCPU-minutes."]}}